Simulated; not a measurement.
{"formula": "Ag3GeF8", "space_group": "C222", "property": "plasma frequency and Fermi velocity", "method": {"name": "r²SCAN", "program": "The DFT code and BoltzTraP2 26.3.1", "known_error": "In our tests on 28 metals, its plasma frequencies missed the measured ones by 13% in the median and were mostly too high, most of all in the magnets Fe and FeSn, at 1.7 and 2.6 times the measured."}, "notes": ["BoltzTraP2 interpolated the bands from 1212 irreducible k-points. The sums over the Fermi surface are at 300 K, without spin–orbit coupling. The plasma frequency is Drude's, unscreened. All electrons are taken to have one mean free path λ, which isn't calculated. Correlations that make electrons heavier are left out.", "These are the figures of the magnetic order that is given, and can change much with that order.", "The remaining notes are on the crystal's structure and ground state.", "Without a U, r²SCAN can turn an insulating oxide or halide with moments into a metal.", "r²SCAN can give a metal moments that are too large, or that the real one lacks, and can choose the wrong order."], "caution": "The crystal's structure or ground state is in some doubt; see the notes after the results.", "values": {"plasma_frequency_eV": 0.64, "rms_fermi_velocity_1e5_m_per_s": 0.76, "resistivity_times_mean_free_path_1e-16_ohm_m2": 111, "lowest_plasma_frequency_eV": 0.21, "highest_plasma_frequency_eV": 0.87, "resistivity_times_mean_free_path_along_best_axis_1e-16_ohm_m2": 74.6, "resistivity_times_mean_free_path_along_worst_axis_1e-16_ohm_m2": 607, "spin_polarisation_of_current_percent": -99}, "structure": {"cell": {"a": 5.557, "b": 10.67, "c": 6.798}, "sites": [["Ag", "2a", 0, 0, 0], ["Ag", "4k", 0.25, 0.25, 0.7567], ["Ge", "2d", 0, 0, 0.5], ["F", "4g", 0, 0.202, 0], ["F", "4h", 0, 0.1726, 0.5], ["F", "8l", 0.2267, 0.0054, 0.6876]], "relaxed_in": "r²SCAN", "starting_structure": "a calculated one from the Alexandria database"}, "ground_state": {"method": "r²SCAN", "program": "dft", "energy_above_hull_meV_per_atom": 61, "magnetic_order": "ferromagnetic", "kind_of_order_is_decided_in_this_method": false}, "notes_on_the_results": {"notes": ["The plasma frequency is 0.87 eV along a, 0.65 along c and 0.21 along b, with a root mean square of 0.64.", "The resistivity times λ is 74.6 × 10⁻¹⁶ Ω m² along a, 82.7 along c and 607 along b, with a harmonic mean of 111.", "The mean plasma frequency is 0.04 eV for the majority spin and 0.64 eV for the minority spin, which add in squares. In these sums the two spins have 0.00 and 0.46 states per eV and atom. With one relaxation time, the current's spin polarisation is 99%, in favour of the minority spin.", "The remaining notes are on the crystal's structure and ground state.", "The magnetic order is undecided, since the lowest states are too close to rank with confidence.", "The ground state's Fermi level lies about 0.5 eV below a gap of about 1.8 eV, with 1 hole between them for every 12 atoms."]}, "run_times": {"this_property": ["r²SCAN single point with band energies, 8 runs (12 atoms, 480 k-points, spin-polarised): from 28 s (bands at 90 k-points) to 74 s (bands at 320 k-points) on 16 vCPUs (AMD EPYC), summing to 7.7 min.", "BoltzTraP2, band interpolation and Boltzmann transport, 4 runs (12 atoms, 4 bands): from 2 s (90 irreducible k-points) to 8 s (1,212 irreducible k-points) on 4 vCPUs (Intel Xeon), summing to 15 s.", "Together these used 2.1 vCPU-hours."]}}